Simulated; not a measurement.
{"reaction": "[Zn(nPr)2]2 → 2 Zn(nPr)2", "what": "Splitting the dimer of dipropylzinc, in the gas", "ligands": {"nPr": "propyl"}, "about": "Each species is calculated as one uncharged molecule in vacuum, in its lowest form found, whatever its form in a real solid, liquid or vapour. Molecules are chosen to fill series, and some have never been made.", "series": ["Splitting the dimer of ZnZ2, in the gas"], "method": {"program": "The DFT code, in Gaussian basis sets, with all electrons and scalar relativity (X2C).", "structures": "Shapes, conformers and spins were searched with the learned potential OrbMol-v2. The lowest few of each spin were then relaxed in PBE0-D3(BJ), which also gave the harmonic vibrations. That used x2c-TZVPPall on C and H, and the energies' basis on other atoms.", "energies": "Single points on those structures, each with a search for lower electronic states, in x2c-TZVPPall (quadruple zeta from K on) with added diffuse functions, and with no counterpoise correction. Open shells are unrestricted, and so is a singlet where that lowers it. Each species has the spin that is lowest in ωB97M-V, which is the main method. ωB97M(2) is a double hybrid.", "thermal_terms": "An ideal gas at 1 bar, of rigid rotors with PBE0-D3(BJ)'s unscaled harmonic vibrations. The entropy of modes under about 100 cm⁻¹ is damped by Grimme's formula. Only one conformer counts, so entropies and free energies of floppy molecules are rough. All the methods share these terms, and the spin–orbit shift.", "charges_and_bond_orders": "Intrinsic charges and spin populations come from the DFT code's own form of intrinsic atomic orbitals, and bond orders are Wiberg–Mayer indices in similar orbitals.", "spin_orbit_coupling": "Only degenerate radicals' first-order lowering is counted, from their PBE0 orbitals, or for a free atom from the DFT code's built-in PBE atom."}, "check_against_measurements": "This reaction counts as unchecked, as the check had too few cases like it. On 20 measured enthalpies of splitting dimers (halides of Li, Na, K, Al, Ga, In, Sn and Fe, and Al2Me6), ωB97M-V is off by a mean of 5 kJ/mol (3.1%), and passes the marks that were set beforehand.", "check_of_the_search": "Of 139 random reactions that were searched again, with 2.5 times the effort and other random starts, 0 of 263 species and 2 of 32 saddles came out over 4 kJ/mol lower. The largest fall in a barrier was 41 kJ/mol (13%). The reaction enthalpies moved by a mean of 0.1 kJ/mol (0.04%). That leaves out 1 whose repeat hadn't ended.", "products_less_reactants": {"enthalpy_at_298_K_kJ_per_mol": {"ωB97M-V": 26.0, "PBE0-D3(BJ)": 26.0, "r²SCAN-D4": 28.9, "ωB97M(2)": 27.2}, "agreement": "The 4 values agree on its sign. They span 3 kJ/mol, or 11% of ωB97M-V's.", "no_value": {"CCSD(T)": "A run failed, or lacked memory."}, "its_parts_kJ_per_mol": {"ωB97M-V electronic energy": 31.3, "spin–orbit shift": 0.0, "PBE0-D3(BJ) zero-point energy": -2.7, "heating to 298 K": -2.6}, "PBE0-D3(BJ)_entropy_at_298_K_J_per_mol_K": 176, "ωB97M-V_Gibbs_energy_at_1_bar_kJ_per_mol": {"298 K": -27, "500 K": -66, "700 K": -105}, "D3(BJ)_dispersion's_part_of_PBE0's_value_kJ_per_mol": 30.4}, "ceilings_on_the_rate": {"method": "A rough ceiling, as no path was searched: the equilibrium constant, times the rate at which the two products would rejoin if every collision of hard spheres 5 Å across did so, and at most kT/h. A barrier to rejoining, a change of spin or the need to line up makes the real rate lower, perhaps by powers of ten. It's the forward rate alone, in the high-pressure limit, so a small molecule at a reactor's pressure can be far slower, and a surface far faster. The rates aren't checked against measurements, and an error of 10 kJ/mol changes one 8-fold at 300 °C. The methods share their entropies, whose error can be tenfold too, and isn't in the spread.", "200 °C": "In every method it's at the cap that kT/h sets, 10^13.0 per s, so the energies don't limit it.", "300 °C": "In every method it's at the cap that kT/h sets, 10^13.1 per s, so the energies don't limit it.", "400 °C": "In every method it's at the cap that kT/h sets, 10^13.1 per s, so the energies don't limit it."}, "species": [{"species": "[Zn(nPr)2]2", "name": "dipropylzinc dimer", "formula": "C12H28Zn2", "spin": "singlet", "starts_relaxed": {"by the learned potential": 88, "by DFT, until clearly higher": 3}, "in_PBE0-D3(BJ)": {"bonds_to_the_centre": [{"ligand": "nPr", "count": 4, "distances_Å": {"Zn–C": 1.947}, "bond_order": 0.54, "relaxed_force_constant_N_per_m": 209, "ligand's_intrinsic_charge_e": -0.56}], "angles_degrees": {"C–Zn–C": [175]}, "distance_between_the_centres_Å": 3.104, "bond_order_between_the_centres": 0.0, "centre's_charge_e": {"intrinsic": 1.13, "Bader": 0.78}, "dipole_moment_D": 0.34, "highest_filled_level_eV": -6.56, "orbital_gap_eV": 5.98, "zero_point_energy_kJ_per_mol": 978.3, "entropy_at_298_K_J_per_mol_K": 667, "strongest_harmonic_infrared_bands_[cm⁻¹,km/mol]": [[3009, 107], [3032, 199], [3071, 103], [3096, 204], [3113, 175]], "atoms_Å": "Zn 0.000 0.000 0.000; C -0.568 0.379 3.301; C -0.878 1.539 2.372; C 0.025 1.576 1.142; H -1.210 0.380 4.185; H -0.708 -0.583 2.796; H 0.470 0.417 3.641; H -0.784 2.475 2.935; H -1.927 1.482 2.066; H -0.205 2.450 0.524; H 1.068 1.708 1.461; C -0.865 -3.255 0.376; C -0.904 -2.647 -1.014; C 0.110 -1.525 -1.208; H -1.573 -4.080 0.483; H -1.112 -2.511 1.140; H 0.132 -3.639 0.605; H -0.733 -3.440 -1.752; H -1.918 -2.281 -1.217; H 0.059 -1.137 -2.231; H 1.123 -1.932 -1.095; Zn -2.995 0.184 -0.797; C -2.162 3.314 -1.624; C -1.572 2.180 -2.444; C -2.477 0.954 -2.508; H -1.516 4.194 -1.618; H -2.315 3.011 -0.583; H -3.134 3.616 -2.022; H -1.361 2.547 -3.456; H -0.595 1.908 -2.026; H -2.012 0.165 -3.108; H -3.406 1.217 -3.028; C -4.797 -2.469 2.095; C -4.403 -1.880 0.749; C -3.584 -0.597 0.882; H -5.384 -3.384 1.984; H -3.909 -2.709 2.686; H -5.391 -1.757 2.673; H -5.307 -1.689 0.162; H -3.838 -2.631 0.187; H -4.169 0.161 1.417; H -2.713 -0.787 1.519"}}, {"species": "Zn(nPr)2", "name": "dipropylzinc", "formula": "C6H14Zn", "spin": "singlet", "starts_relaxed": {"by the learned potential": 32, "by DFT, until clearly higher": 3}, "in_PBE0-D3(BJ)": {"bonds_to_the_centre": [{"ligand": "nPr", "count": 2, "distances_Å": {"Zn–C": 1.944}, "bond_order": 0.54, "relaxed_force_constant_N_per_m": 214, "ligand's_intrinsic_charge_e": -0.57}], "angles_degrees": {"C–Zn–C": [178]}, "centre's_charge_e": {"intrinsic": 1.14, "Bader": 0.8}, "dipole_moment_D": 0.16, "highest_filled_level_eV": -6.5, "orbital_gap_eV": 6.24, "zero_point_energy_kJ_per_mol": 487.8, "entropy_at_298_K_J_per_mol_K": 422, "strongest_harmonic_infrared_bands_[cm⁻¹,km/mol]": [[3011, 64], [3022, 125], [3070, 49], [3091, 139], [3115, 69]], "atoms_Å": "Zn 0.000 0.000 0.000; C -1.253 -2.548 -1.680; C -1.028 -2.719 -0.187; C -1.191 -1.416 0.595; H -2.245 -2.136 -1.880; H -0.521 -1.859 -2.117; H -1.170 -3.495 -2.218; H -1.726 -3.477 0.189; H -0.028 -3.133 -0.021; H -1.030 -1.589 1.664; H -2.224 -1.060 0.503; C 2.722 -0.283 -1.839; C 1.918 1.002 -1.948; C 1.212 1.376 -0.646; H 3.252 -0.514 -2.765; H 2.077 -1.139 -1.609; H 3.464 -0.213 -1.038; H 2.590 1.811 -2.260; H 1.186 0.898 -2.755; H 0.656 2.311 -0.770; H 1.958 1.574 0.133"}}], "notes_on_the_results": {"remarks": ["The lowest dimer found is a loose pair, with no bonded bridge."]}, "run_times": ["search over shapes, conformers and spins, with the learned potential OrbMol-v2, 2 runs (21 to 42 atoms): 108 to 1,100 s each on 4 vCPUs (AMD EPYC).", "PBE0-D3(BJ) relaxations and vibrations, in the DFT code (42 atoms): 1,241 s on 16 vCPUs (AMD EPYC).", "single points in four functionals, with PBE0's charges and bond orders, in the DFT code (42 atoms): 420 s on 16 vCPUs (AMD EPYC).", "PBE0-D3(BJ) relaxations and vibrations, in the DFT code (21 atoms): 289 s on 8 vCPUs (AMD EPYC).", "single points in four functionals, with PBE0's charges and bond orders, in the DFT code (21 atoms): 141 s on 8 vCPUs (AMD EPYC).", "CCSD(T), not tried on CPUs once it had given no value on a GPU: 2 s on 4 vCPUs (AMD EPYC).", "CCSD(T) in a triple-zeta basis, and MP2 in a quadruple-zeta one, in the DFT code (21 atoms): 682 s on 16 vCPUs (AMD EPYC)."]}